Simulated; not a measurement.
{"material": "amorphous SiO₂/largely crystalline HfO₂ with an oxide layer of 75% Zr and 25% Nb", "family": "dipole layers between amorphous silica and largely crystalline hafnia", "design": {"dopant": "Nb", "codopant": "Zr", "share": 75}, "added_cations_1e14_per_cm2": {"Nb": 1.81, "Zr": 5.44}, "method": "Learned potentials made this structure. NEP89 quenched the two films, and PET-MAD relaxed them, and then, with every mass set to 25 u, melted the middle of the stack at 5000 K, held it at 3200 K for 4.5 ps, cooled it to 1400 K in 9 ps and then to 100 K, and relaxed it. r²SCAN at 500 eV (PAW, Γ point, dipole correction) then relaxed it for up to 12 steps, towards 0.12 eV/Å. Atoms tagged 0 stayed where the potentials put them, and those tagged 2 moved as one body. The undoped stacks' and crystalline oxides' values were calculated beforehand in the DFT code, with the same PAW files. A threshold shift is the vacuum step of a blank, which is the same stack with a layer of HfO₂, less this stack's.", "check_against_measurements": "This method missed its check: for six elements, differences between mean shifts were 0.32 V off, where 0.25 was allowed and predicting no change gives 0.44. That supports a large change's direction, and not its size. The other quantities are unchecked. No measured shift was compared for Nb. No measured shift was compared for Zr.", "limits": "There is no silicon channel, gate metal or fixed charge, and the layer was put at the interface by hand. The potentials have no explicit long-range electrostatics. PET-MAD's energies favour large dipoles more than r²SCAN's do, so it probably exaggerates differences between layers. The slab's free faces can set its gap. The melt's height is fixed by an assumed volume for each oxide, which the added thickness mostly repeats.", "note": "This is one small glass. Its step scatters from glass to glass by 0.6 to 1.2 V, depending on the layer, so only the mean of many is a prediction. A state's shares are as the DFT code divides it among the atoms, and another division would give other shares.", "zero_of_the_shifts": "The blank only adds HfO₂ to HfO₂, which should shift nothing, yet its vacuum step lies 0.26 ± 0.05 V from that of the stack with no layer, for an unknown cause. So the zero of these shifts is unsure by about that much, and those from the blank were mostly more negative than the measured ones. This layer's mean shift is negative from the blank and positive from the stack with no layer, so the calculation doesn't show which way it moves a threshold.", "threshold_shift_of_all_cells_V": {"mean": -0.087, "standard_error": 0.065, "cells": 128, "mean_from_the_stack_with_no_layer": 0.178}, "r2SCAN": {"vacuum_step_hafnia_less_silica_eV": -1.203, "slab_gap_eV": 3.291, "highest_filled_state_shares": {"O": 0.95, "Si": 0.0, "Hf": 0.05, "Zr": 0.0, "Nb": 0.0}, "lowest_empty_state_shares": {"O": 0.34, "Si": 0.02, "Hf": 0.01, "Zr": 0.05, "Nb": 0.58}, "threshold_shift_V": -0.622, "largest_force_left_eV_per_angstrom": 0.079, "dopants": {"Nb": {"effective_coordination_number": 4.57, "oxygen_bond_angstrom": 1.918, "share_of_its_oxygens_on_Si": 0.56, "share_of_its_oxygens_on_Hf": 0.22}, "Zr": {"effective_coordination_number": 5.0, "oxygen_bond_angstrom": 2.067, "share_of_its_oxygens_on_Si": 0.42, "share_of_its_oxygens_on_Hf": 0.42}}, "Si_O_Si_bridges": 38, "oxygens_on_one_Si": 20, "O_O_bonds": 0}, "structure_from_the_learned_potentials": {"cell_angstrom": [10.5, 10.5, 29.0], "elements": "O Si O O O O O O Si Si O O O Si O O O Si O O Si O O O Si Si O Si Si Si Si O O O O O O Si Si O Si O Si O O O O O Si Si O O O Si O O O Si O O Si O Si O O Si Si O O O O O Hf O O O Hf O O O O O O O O O Hf O Hf O O O O O O O Hf O O O O O Hf O Hf O O O Hf O Hf Hf Hf O O O Hf O Hf Hf O O O Hf Hf O Hf O Hf O O Hf O O O Hf O Hf Hf Hf O Hf O O Zr O O O O O Nb O O O Zr Zr Nb O Zr O O Zr Zr O O O O O O", "tags": "1100001100011111010100011011000110001000100101011100010010010101011010002121112222112222121221221112211112122222121211112112212221221111121221111111111111111111111111111", "positions_angstrom": [[4.485, 5.219, 17.736], [0.682, 1.28, 9.184], [7.84, 9.416, 5.572], [8.157, 5.403, 7.361], [1.144, 0.239, 5.818], [3.814, 4.537, 5.559], [7.286, 8.95, 10.226], [7.145, 0.881, 9.381], [5.002, 1.686, 6.094], [2.759, 5.348, 6.522], [5.724, 2.92, 5.348], [6.067, 0.294, 16.302], [4.946, 10.119, 10.046], [7.91, 8.404, 15.159], [6.143, 4.863, 15.001], [2.407, 7.167, 13.16], [7.448, 3.324, 8.869], [7.793, 5.842, 19.2], [1.737, 1.59, 7.94], [1.425, 0.345, 10.328], [8.158, 5.497, 5.733], [0.932, 2.723, 5.62], [3.029, 6.828, 5.94], [9.246, 4.84, 9.844], [8.629, 8.915, 11.152], [9.995, 9.21, 8.624], [9.847, 8.637, 10.12], [9.332, 1.079, 12.894], [6.322, 9.556, 6.138], [4.019, 7.942, 6.556], [8.679, 4.283, 8.411], [5.401, 5.611, 9.864], [8.555, 7.617, 12.111], [1.177, 5.092, 6.42], [6.14, 9.698, 7.756], [0.122, 8.522, 5.575], [5.699, 4.068, 12.129], [4.744, 5.787, 8.418], [5.435, 4.437, 5.802], [9.903, 0.354, 8.673], [5.186, 5.442, 11.469], [5.652, 0.36, 5.477], [0.051, 3.935, 6.198], [1.064, 4.873, 12.255], [9.838, 3.474, 7.593], [5.178, 2.354, 10.135], [8.956, 8.503, 7.611], [8.648, 2.517, 12.422], [1.65, 0.654, 11.905], [6.3, 2.207, 8.96], [4.578, 7.365, 7.992], [5.369, 8.294, 5.724], [9.338, 4.465, 5.244], [7.636, 6.504, 12.826], [8.583, 6.984, 5.333], [2.973, 9.179, 6.465], [0.23, 2.587, 10.051], [1.333, 9.26, 6.422], [5.412, 1.902, 7.639], [3.06, 4.878, 14.141], [9.041, 8.372, 5.99], [7.184, 9.347, 14.106], [1.845, 1.586, 6.321], [8.907, 10.286, 11.988], [5.596, 4.886, 7.365], [2.461, 5.55, 12.802], [6.401, 9.948, 9.314], [3.397, 1.702, 5.911], [0.4, 1.47, 12.562], [3.217, 5.222, 8.104], [0.969, 8.95, 7.979], [6.674, 5.241, 5.104], [6.462, 7.723, 23.47], [9.027, 0.886, 14.466], [10.418, 5.984, 23.843], [1.995, 4.265, 18.498], [0.33, 7.963, 19.727], [9.353, 2.564, 20.249], [2.36, 9.48, 23.89], [5.165, 9.472, 23.84], [2.679, 4.225, 22.066], [10.46, 4.236, 21.88], [9.198, 5.734, 20.036], [1.28, 1.954, 19.511], [2.361, 5.975, 23.884], [7.935, 0.726, 22.079], [6.461, 0.724, 23.466], [7.607, 9.477, 23.896], [0.269, 4.059, 19.654], [10.466, 0.727, 21.883], [3.995, 10.038, 15.187], [10.411, 2.488, 23.834], [2.685, 0.725, 22.075], [6.732, 4.821, 19.785], [5.216, 7.717, 21.881], [7.938, 7.73, 22.085], [4.955, 9.123, 16.806], [9.14, 0.444, 17.889], [4.378, 7.52, 15.364], [5.208, 4.222, 21.874], [2.355, 2.48, 23.885], [6.199, 1.397, 12.499], [8.031, 9.144, 18.325], [9.114, 9.429, 20.145], [4.734, 1.916, 16.697], [10.468, 7.741, 21.89], [4.184, 7.812, 18.139], [7.932, 4.231, 22.073], [3.799, 5.974, 22.357], [7.602, 2.477, 23.885], [9.05, 5.98, 22.369], [1.211, 4.229, 23.463], [4.267, 5.461, 15.677], [5.214, 0.719, 21.878], [3.895, 9.478, 20.302], [5.164, 5.968, 23.835], [5.227, 8.012, 19.811], [10.139, 3.519, 17.744], [0.454, 7.452, 16.429], [4.979, 4.084, 19.446], [5.16, 2.475, 23.832], [9.45, 8.535, 15.54], [5.675, 2.816, 18.074], [1.217, 7.73, 23.473], [1.212, 0.729, 23.468], [3.325, 3.316, 16.262], [3.801, 9.476, 22.362], [7.607, 5.973, 23.894], [9.045, 2.48, 22.36], [2.212, 5.97, 16.486], [10.417, 9.488, 23.854], [3.795, 2.476, 22.355], [3.891, 2.43, 20.194], [1.57, 7.842, 18.098], [3.74, 0.438, 17.786], [10.168, 0.794, 19.738], [0.679, 2.286, 15.678], [6.457, 4.224, 23.462], [2.943, 0.686, 19.605], [9.054, 9.48, 22.374], [2.686, 7.728, 22.078], [2.765, 6.23, 18.527], [9.611, 7.837, 18.078], [4.109, 6.074, 20.161], [1.396, 3.99, 16.547], [5.574, 2.227, 14.774], [6.127, 6.569, 12.225], [1.206, 9.863, 19.758], [4.518, 9.947, 12.735], [3.591, 5.55, 11.631], [2.911, 8.772, 14.031], [1.872, 9.852, 12.834], [6.107, 9.518, 18.706], [3.012, 1.569, 11.926], [8.199, 5.199, 15.764], [10.021, 3.87, 11.396], [4.717, 0.939, 11.388], [7.05, 8.368, 16.566], [9.432, 1.849, 16.237], [7.192, 7.371, 19.351], [8.254, 3.27, 15.366], [6.809, 3.31, 13.535], [5.758, 0.215, 14.198], [10.224, 5.628, 15.833], [1.665, 8.658, 15.336], [1.199, 6.11, 19.922], [7.922, 5.552, 17.612], [8.265, 5.006, 12.892], [7.738, 6.899, 14.462]]}, "structure_after_r2SCAN": {"cell_angstrom": [10.5, 10.5, 29.0], "elements": "O Si O O O O O O Si Si O O O Si O O O Si O O Si O O O Si Si O Si Si Si Si O O O O O O Si Si O Si O Si O O O O O Si Si O O O Si O O O Si O O Si O Si O O Si Si O O O O O Hf O O O Hf O O O O O O O O O Hf O Hf O O O O O O O Hf O O O O O Hf O Hf O O O Hf O Hf Hf Hf O O O Hf O Hf Hf O O O Hf Hf O Hf O Hf O O Hf O O O Hf O Hf Hf Hf O Hf O O Zr O O O O O Nb O O O Zr Zr Nb O Zr O O Zr Zr O O O O O O", "tags": "1100001100011111010100011011000110001000100101011100010010010101011010002121112222112222121221221112211112122222121211112112212221221111121221111111111111111111111111111", "positions_angstrom": [[4.336, 5.118, 17.573], [0.664, 1.299, 9.17], [7.84, 9.416, 5.572], [8.157, 5.403, 7.361], [1.144, 0.239, 5.818], [3.814, 4.537, 5.559], [7.241, 8.929, 10.192], [7.109, 0.885, 9.411], [5.002, 1.686, 6.094], [2.759, 5.348, 6.522], [5.724, 2.92, 5.348], [5.963, 0.218, 16.162], [4.884, 10.128, 9.986], [7.821, 8.345, 15.0], [6.046, 4.799, 14.87], [2.32, 7.148, 13.001], [7.448, 3.324, 8.869], [7.626, 5.773, 19.023], [1.737, 1.59, 7.94], [1.414, 0.374, 10.308], [8.158, 5.497, 5.733], [0.932, 2.723, 5.62], [3.029, 6.828, 5.94], [9.22, 4.885, 9.824], [8.592, 8.868, 11.099], [9.995, 9.21, 8.624], [9.834, 8.604, 10.098], [9.238, 1.049, 12.804], [6.322, 9.556, 6.138], [4.019, 7.942, 6.556], [8.679, 4.283, 8.411], [5.436, 5.588, 9.833], [8.509, 7.553, 12.028], [1.177, 5.092, 6.42], [6.14, 9.698, 7.756], [0.122, 8.522, 5.575], [5.608, 4.035, 12.069], [4.744, 5.787, 8.418], [5.435, 4.437, 5.802], [9.903, 0.354, 8.673], [5.126, 5.415, 11.412], [5.652, 0.36, 5.477], [0.051, 3.935, 6.198], [0.988, 4.868, 12.155], [9.838, 3.474, 7.593], [5.128, 2.377, 10.093], [8.956, 8.503, 7.611], [8.548, 2.466, 12.309], [1.581, 0.687, 11.889], [6.288, 2.216, 8.958], [4.578, 7.365, 7.992], [5.369, 8.294, 5.724], [9.338, 4.465, 5.244], [7.573, 6.446, 12.721], [8.583, 6.984, 5.333], [2.973, 9.179, 6.465], [0.173, 2.596, 10.018], [1.333, 9.26, 6.422], [5.412, 1.902, 7.639], [3.002, 4.846, 13.977], [9.041, 8.372, 5.99], [7.084, 9.255, 13.926], [1.845, 1.586, 6.321], [8.872, 10.244, 11.909], [5.596, 4.886, 7.365], [2.395, 5.537, 12.658], [6.362, 9.954, 9.312], [3.397, 1.702, 5.911], [0.308, 1.48, 12.527], [3.217, 5.222, 8.104], [0.969, 8.95, 7.979], [6.674, 5.241, 5.104], [6.281, 7.619, 23.264], [8.853, 0.833, 14.351], [10.238, 5.881, 23.638], [1.816, 4.179, 18.299], [0.165, 7.87, 19.534], [9.184, 2.469, 20.043], [2.179, 9.377, 23.685], [4.984, 9.368, 23.634], [2.498, 4.121, 21.861], [10.278, 4.132, 21.674], [9.029, 5.647, 19.847], [1.104, 1.862, 19.276], [2.18, 5.871, 23.679], [7.754, 0.622, 21.874], [6.28, 0.62, 23.261], [7.426, 9.373, 23.691], [0.094, 3.964, 19.455], [10.285, 0.624, 21.678], [3.903, 9.99, 15.058], [10.23, 2.384, 23.628], [2.504, 0.622, 21.87], [6.558, 4.76, 19.605], [5.035, 7.614, 21.676], [7.756, 7.626, 21.88], [4.831, 9.034, 16.659], [8.991, 0.361, 17.712], [4.289, 7.456, 15.204], [5.027, 4.118, 21.668], [2.174, 2.376, 23.68], [6.121, 1.343, 12.396], [7.883, 9.074, 18.153], [8.95, 9.335, 19.957], [4.582, 1.83, 16.535], [10.286, 7.638, 21.685], [4.043, 7.698, 17.945], [7.75, 4.128, 21.868], [3.618, 5.871, 22.151], [7.421, 2.373, 23.68], [8.868, 5.876, 22.164], [1.03, 4.125, 23.258], [4.178, 5.401, 15.526], [5.033, 0.615, 21.673], [3.725, 9.369, 20.094], [4.983, 5.864, 23.63], [5.068, 7.91, 19.62], [9.955, 3.454, 17.528], [0.346, 7.398, 16.245], [4.822, 3.986, 19.276], [4.979, 2.372, 23.627], [9.366, 8.492, 15.34], [5.528, 2.72, 17.908], [1.036, 7.626, 23.268], [1.031, 0.625, 23.262], [3.188, 3.241, 16.088], [3.62, 9.372, 22.156], [7.426, 5.87, 23.689], [8.864, 2.377, 22.154], [2.095, 5.901, 16.304], [10.236, 9.384, 23.649], [3.614, 2.372, 22.15], [3.7, 2.33, 19.995], [1.433, 7.768, 17.931], [3.592, 0.346, 17.614], [10.009, 0.704, 19.552], [0.539, 2.221, 15.495], [6.276, 4.121, 23.256], [2.773, 0.583, 19.417], [8.872, 9.377, 22.168], [2.505, 7.624, 21.873], [2.604, 6.137, 18.345], [9.466, 7.764, 17.876], [3.933, 5.97, 19.976], [1.266, 3.919, 16.349], [5.461, 2.154, 14.652], [6.048, 6.547, 12.176], [1.04, 9.773, 19.575], [4.407, 9.922, 12.622], [3.526, 5.532, 11.486], [2.836, 8.738, 13.891], [1.765, 9.856, 12.772], [5.949, 9.422, 18.53], [2.938, 1.606, 11.94], [8.105, 5.126, 15.618], [9.93, 3.869, 11.361], [4.612, 0.959, 11.309], [6.95, 8.305, 16.394], [9.302, 1.799, 16.12], [7.042, 7.3, 19.175], [8.134, 3.207, 15.197], [6.72, 3.225, 13.442], [5.684, 0.142, 14.079], [10.116, 5.581, 15.645], [1.598, 8.6, 15.203], [1.026, 6.015, 19.729], [7.761, 5.497, 17.442], [8.2, 4.949, 12.77], [7.656, 6.823, 14.347]]}, "run_times": ["melt and quench of 2 cells with the learned potential PET-MAD, 64 runs (169 atoms): 2,537 to 5,374 s each on 4 vCPUs (AMD EPYC, Intel Xeon).", "r²SCAN relaxation, 128 runs (169 atoms): 93 to 1,081 s each on 16 vCPUs (AMD EPYC, Intel Xeon).", "HSE06 single point, 4 runs (169 atoms): 486 to 819 s each on 16 vCPUs (AMD EPYC, Intel Xeon)."]}